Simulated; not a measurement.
{"formula": "AgSnSeS", "space_group": "P4mm", "property": "plasma frequency and Fermi velocity", "method": {"name": "r²SCAN+rVV10", "program": "The DFT code and BoltzTraP2 26.3.1", "known_error": "In our tests on 28 metals, its plasma frequencies missed the measured ones by 13% in the median and were mostly too high, most of all in the magnets Fe and FeSn, at 1.7 and 2.6 times the measured."}, "notes": ["BoltzTraP2 interpolated the bands from 604 irreducible k-points. The sums over the Fermi surface are at 300 K, without spin–orbit coupling. The plasma frequency is Drude's, unscreened. All electrons are taken to have one mean free path λ, which isn't calculated. Correlations that make electrons heavier are left out."], "structure": {"cell": {"a": 3.848, "c": 6.179}, "sites": [["Ag", "1a", 0, 0, 0], ["Sn", "1b", 0.5, 0.5, 0.4431], ["Se", "1a", 0, 0, 0.5508], ["S", "1b", 0.5, 0.5, 0.0479]], "relaxed_in": "r²SCAN+rVV10", "starting_structure": "a calculated one from the Alexandria database"}, "values": {"plasma_frequency_eV": 4.96, "rms_fermi_velocity_1e5_m_per_s": 8.42, "resistivity_times_mean_free_path_1e-16_ohm_m2": 18.3, "lowest_plasma_frequency_eV": 1.03, "highest_plasma_frequency_eV": 6.03, "resistivity_times_mean_free_path_along_best_axis_1e-16_ohm_m2": 12.4, "resistivity_times_mean_free_path_along_worst_axis_1e-16_ohm_m2": 456}, "ground_state": {"method": "r²SCAN+rVV10", "program": "dft", "energy_above_hull_meV_per_atom": 102, "magnetic_order": "none"}, "notes_on_the_results": {"notes": ["The plasma frequency is 6.03 eV in the ab plane and 1.03 along c, with a root mean square of 4.96. On their own k-mesh, these sums have 0.30 states per eV and atom at the Fermi level.", "The resistivity times λ is 12.4 × 10⁻¹⁶ Ω m² in the ab plane and 456 along c, with a harmonic mean of 18.3.", "The remaining notes are on the crystal's structure and ground state.", "The crystal's relaxation began in space group Cm with 4 atoms in the primitive cell, and ended within 0.03 Å of the higher symmetry of space group P4mm."]}, "run_times": {"this_property": ["r²SCAN+rVV10 single point with band energies (4 atoms, 500 k-points, bands at 218 k-points): 25 s on 4 vCPUs (Intel Xeon).", "r²SCAN+rVV10 single point with band energies, 2 runs (4 atoms, 500 k-points): 13 s (bands at 604 k-points) and 14 s (bands at 320 k-points) on 16 vCPUs (Intel Xeon).", "BoltzTraP2, band interpolation and Boltzmann transport, 2 runs (4 atoms, 2 bands): 6 s (218 irreducible k-points) and 7 s (604 irreducible k-points) on 4 vCPUs (AMD EPYC).", "Together these used 9.7 vCPU-minutes."]}}